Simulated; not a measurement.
{"formula": "CaAu8Bi3", "space_group": "R3m", "property": "relaxed structure and formation energy", "method": {"name": "r²SCAN", "program": "dft", "known_error": "On compounds other than oxides and halides in our tests, it missed measured formation enthalpies by 0.06 eV per atom and volumes by 1.6% on average. Its competing phases and elements may have used any of our builds. Put on one zero, their energies agreed within 0.13 meV per atom in nine of ten, but about one magnetic run in fifty ended in another state."}, "notes": ["A learned potential took the relaxation's first steps, and DFT finished it. No distortion of lower symmetry was looked for, except any that an order of spins or orbitals brings, so the crystal may be unstable against one.", "The values with spin–orbit coupling rest on a further run, with no atom moved. All the others leave it out. In our tests on four compounds of Pb, formation energies lay 0.12 eV per atom below measured enthalpies on average without the coupling, and 0.03 below with it.", "The hull is built from a list of measured and predicted phases of these elements, in the same method. Most of those were relaxed by a learned potential and then loosely by DFT, which in a few left the potential's cell as it was.", "In our tests the cohesive energies of 22 transition metals missed by 0.4 eV per atom on average, and a compound carries its elements' errors in proportion.", "Without spin–orbit coupling, which lowers free atoms of Tl, Pb, Bi and Po, the cohesive energy is too high.", "The states at the Fermi level are averaged over about 0.1 eV.", "A label such as Au1 counts that element's sites, in the structure's order.", "The formation energy is relative to fcc Ca, fcc Au and rhombohedral Bi.", "Our list of phases has no other structure of this formula, so none was compared."], "values": {"formation_energy_eV_per_atom": -0.202, "energy_above_hull_meV_per_atom": 28, "cohesive_energy_eV_per_atom": 3.23, "band_gap_eV": 0.0, "states_at_fermi_level_per_eV_per_atom": 0.25, "unenhanced_sommerfeld_coefficient_mJ_per_K2_per_mol_of_atoms": 0.58, "density_g_per_cm3": 14.44, "volume_Å3_per_atom": 21.49, "magnetic_order": "none", "formation_energy_with_spin_orbit_eV_per_atom": -0.18, "band_gap_with_spin_orbit_eV": 0.0, "states_at_fermi_level_with_spin_orbit_per_eV_per_atom": 0.31, "dimensions_of_bonding": 3, "is_polar": true, "nearest_neighbours_Å": {"Au–Au": 2.79, "Au–Bi": 3.23, "Ca–Au": 3.28}, "neighbours": {"Ca": "12 Au (6 at 3.28, 3 at 3.32 and 3 at 3.33 Å) and 4 Bi (3 at 3.54 and 1 at 3.56 Å)", "Au1": "6 Au (3 at 2.85 and 3 at 2.88 Å) and 6 Bi (3 at 3.30 and 3 at 3.32 Å) [icosahedron]", "Au2": "6 Au (3 at 2.79 and 3 at 2.82 Å), 3 Ca at 3.33 Å and 3 Bi at 3.36 Å [icosahedron]", "Au3": "6 Au (1 at 2.79, 2 at 2.82 and 3 at 2.85 Å), 2 Ca at 3.28 Å and 4 Bi (1 at 3.32, 2 at 3.41 and 1 at 3.42 Å) [icosahedron]", "Au4": "6 Au at 2.81 to 2.88 Å, 5 Bi (2 at 3.23, 1 at 3.26 and 2 at 3.37 Å) and 1 Ca at 3.32 Å [icosahedron]", "Bi1": "12 Au (6 at 3.23, 3 at 3.36 and 3 at 3.42 Å), 1 Bi at 3.37 Å and 3 Ca at 3.54 Å", "Bi2": "12 Au (6 at 3.32 and 6 at 3.37 Å) and 4 Bi (1 at 3.37 and 3 at 3.42 Å)", "Bi3": "12 Au (3 at 3.26, 3 at 3.30 and 6 at 3.41 Å), 3 Bi at 3.42 Å and 1 Ca at 3.56 Å"}, "lowest_mixture_of_other_formulas": [{"formula": "CaAu6", "space_group": "C2/c", "share_of_atoms": 0.583, "formation_energy_eV_per_atom": -0.388, "structure_is_from": "OQMD"}, {"formula": "AuBi", "space_group": "P6_3/mmc", "share_of_atoms": 0.333, "formation_energy_eV_per_atom": -0.012, "structure_is_from": "Alexandria"}, {"formula": "Bi", "share_of_atoms": 0.083}], "energy_above_that_mixture_meV_per_atom": 28}, "structure": {"cell": {"a": 5.67, "c": 27.783}, "sites": [["Ca", "3a", 0, 0, 0], ["Au", "3a", 0, 0, 0.1897], ["Au", "3a", 0, 0, 0.6884], ["Au", "9b", 0.1659, 0.8341, 0.2738], ["Au", "9b", 0.168, 0.832, 0.7708], ["Bi", "3a", 0, 0, 0.382], ["Bi", "3a", 0, 0, 0.5033], ["Bi", "3a", 0, 0, 0.8719]], "relaxed_in": "r²SCAN", "before_relaxation": {"source": "a calculated one from the Alexandria database", "space_group": "R3m", "cell": {"a": 5.703, "c": 28.127}, "sites": [["Ca", "3a", 0, 0, 0], ["Au", "3a", 0, 0, 0.1893], ["Au", "3a", 0, 0, 0.6882], ["Au", "9b", 0.1662, 0.8338, 0.2733], ["Au", "9b", 0.1677, 0.8323, 0.7709], ["Bi", "3a", 0, 0, 0.3802], ["Bi", "3a", 0, 0, 0.5014], ["Bi", "3a", 0, 0, 0.8724]]}}, "notes_on_the_results": {"notes": ["The relaxed crystal is itself among the listed phases, one from Alexandria.", "No lower state came from starting with parallel spins."]}, "run_times": {"relaxation_and_ground_state": ["The learned potential PET-MAD, first guess at the structure, which DFT may not use (12 atoms): 11 s on 4 vCPUs (AMD EPYC).", "r²SCAN single point, 5 runs (12 atoms): from 13 s (108 k-points, light settings) to 36 s (392 k-points) on 4 vCPUs (AMD EPYC), summing to 1.8 min.", "r²SCAN relaxation (12 atoms, 196 k-points, 6 steps): 19 s on 16 vCPUs (AMD EPYC).", "r²SCAN single point with band energies (12 atoms, 196 k-points, bands at 98 k-points): 19 s on 16 vCPUs (AMD EPYC).", "r²SCAN single point with density of states (12 atoms, 108 k-points, 864-point k-mesh for the density of states): 17 s on 16 vCPUs (AMD EPYC).", "r²SCAN+SOC single point with density of states (12 atoms, 108 k-points, 864-point k-mesh for the density of states): 53 s on 16 vCPUs (AMD EPYC).", "Together these used 37 vCPU-minutes."]}}